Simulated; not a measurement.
{"formula": "FeC4O4·2H2O", "space_group": "R-3", "property": "magnetic ground state among collinear orders", "method": {"name": "r²SCAN+U+rVV10 (U = 2.5 eV on Fe)", "program": "dft", "known_error": "On oxides and halides with a U in our tests, it told rightly whether a magnet has a net moment or is an antiferromagnet in 158 of 184, missed measured ordered moments by 0.3 μB on average, and gave an order to 10 of 11 that really have none. Its competing phases and elements may have used one too. Put on one zero, their energies agreed within 0.13 meV per atom in nine of ten, but about one magnetic run in fifty ended in another state."}, "notes": ["The moments are spins alone, and a site's is that within a sphere whose radius is about 0.4 of its atom's shortest bond.", "In our tests on oxides, the gap in r²SCAN with a U missed measured ones by 0.5 eV on average, and was about as often too wide as too narrow."], "caution": "Some of these results are doubtful; see the notes after them.", "values": {"magnetic_order": "ferrimagnetic", "kind_of_order_is_decided_in_this_method": false, "net_moment_μB_per_formula_unit": 1.33, "magnetisation_T": 0.085, "site_moments_μB": {"Fe": [3.5, -3.5]}, "list_of_orders": [{"order": "spins opposed in none of the Fe–Fe pairs at 5.75 Å and all at 5.80 Å", "energy_meV_per_magnetic_atom": -0.7}, {"order": "spins opposed in 2/3 of the Fe–Fe pairs at 5.75 Å and 1/3 at 5.80 Å", "energy_meV_per_magnetic_atom": -0.6}, {"order": "the ground state's order (spins opposed in 2/3 of the Fe–Fe pairs at 5.75 Å and 2/3 at 5.80 Å)", "energy_meV_per_magnetic_atom": -0.5}, {"order": "parallel spins", "energy_meV_per_magnetic_atom": 0}]}, "structure": {"cell": {"a": 11.507, "c": 14.278}, "sites": [["Fe", "9d", 0.5, 0, 0.5], ["H", "18f", 0.0239, 0.2267, 0.039], ["H", "18f", 0.0626, 0.1718, 0.1297], ["C", "18f", 0.0296, 0.4324, 0.9791], ["C", "18f", 0.0571, 0.5647, 0.9468], ["O", "18f", 0.0125, 0.8336, 0.9067], ["O", "18f", 0.0168, 0.6184, 0.3785], ["O", "18f", 0.0251, 0.8187, 0.2156]], "relaxed_in": "r²SCAN+U+rVV10 (U = 2.5 eV on Fe)", "starting_structure": "a measured one from the Crystallography Open Database"}, "ground_state": {"method": "r²SCAN+U+rVV10", "program": "dft", "energy_above_hull_meV_per_atom": 213}, "notes_on_the_results": {"notes": ["By their coarse meshes of k-points, the list's energies can be several meV off.", "The lowest orders that were compared lie within 1 meV per magnetic atom of each other, so in this method the crystal would order only below about 10 K, if at all, unless other pairs of spins couple more strongly.", "The magnetic order is undecided, since the lowest states are too close to rank with confidence. One of them has opposed spins and no net moment, and the values are for another. Spins are opposed in 2/3 of the Fe–Fe pairs at 5.75 Å and in 2/3 at 5.80 Å.", "No state is clearly lower than this one, of those found from five collinear starts. The list's distances and energies, per Fe, are from rougher runs with fewer k-points, on the structure relaxed from parallel spins. With the full k-points, and relaxed only where that promised a gain, this state lies 0.5 meV per Fe below parallel spins. Relaxing this order promised next to no gain, so its structure is the one to which the parallel start relaxed. The gap depends on the order: in r²SCAN+U+rVV10 and on the same k-points, another state, with opposed spins and no net moment, has a gap that is 0.18 eV wider. In the rougher runs, an opposed order at −0.7 meV per Fe has a gap in r²SCAN+U+rVV10 that is 0.24 eV wider than parallel spins'. The list leaves out the state without moments, which lies at +1715.", "The electrons with a U may settle in several states, and this is the lowest that a search found in this cell. A run that starts from free atoms' orbitals, with high parallel spins, ends instead in another insulating state. That lies 3 meV per atom above the lowest state that a search of the orbitals finds, with both on a starting guess that a learned potential had relaxed and DFT hadn't."]}}